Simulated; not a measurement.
{"formula": "LaMn3Rh4O12", "space_group": "Im-3", "property": "altermagnetism and spin splitting", "method": {"name": "r²SCAN+U (U = 1.7 eV on Mn)", "program": "dft", "known_error": "Its classing of a given order agreed with a second analysis for all 137 antiferromagnets in our tests, so it is as sure as the calculated order and structure."}, "notes": ["In the calculated order, spins are opposed in all of the Mn–Mn pairs at 3.77 Å and in none at 5.33 Å. The real crystal's pattern can be another.", "The remaining notes are on the crystal's structure and ground state.", "In our tests on oxides, the gap in r²SCAN with a U missed measured ones by 0.5 eV on average, and was about as often too wide as too narrow.", "r²SCAN+U can choose the wrong magnetic order, or give one to a crystal that really has none."], "values": {"is_altermagnet": false, "largest_spin_moment_within_a_sphere_μB": 3.38}, "structure": {"cell": {"a": 7.531}, "sites": [["La", "2a", 0, 0, 0], ["Mn", "6b", 0, 0.5, 0.5], ["Rh", "8c", 0.25, 0.25, 0.25], ["O", "24g", 0, 0.1722, 0.3127]], "relaxed_in": "r²SCAN+U (U = 1.7 eV on Mn)", "starting_structure": "a calculated one from the Open Quantum Materials Database"}, "ground_state": {"method": "r²SCAN+U", "program": "dft", "energy_above_hull_meV_per_atom": 0, "magnetic_order": "antiferromagnetic"}, "notes_on_the_results": {"notes": ["It isn't an altermagnet, since a translation takes one spin's atoms to the other's, which makes the two spins' bands the same at every k-point. None of the orders that were searched is one."]}}